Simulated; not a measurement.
{"formula": "ScMg2Zn3", "space_group": "P4/mmm", "property": "electric field gradients and quadrupole couplings", "method": {"name": "r²SCAN", "program": "dft", "known_error": "In our tests on 74 crystals, none a known magnet or with a U, 83 quadrupole couplings lay typically 10% from the measured ones, but small ones can be far off, and in four salts with nearly degenerate d orbitals Fe's Mössbauer splittings were mostly 1.6 to 3 times too large."}, "notes": ["The gradients are for atoms at rest. Vzz is the tensor's principal value of largest size. A coupling is the size of eQVzz/h, for the isotope's tabulated quadrupole moment Q (Stone, IAEA, INDC(NDS)-0833, 2021). A site's number counts its element's sites in the structure's order.", "The gradients are those of the magnetic state, whose order, uneven filling of the orbitals or slight distortion can give a site a gradient or an asymmetry that the structure's symmetry forbids. Where it makes a site's atoms differ, the largest is given. An NQR line leaves out the hyperfine field of that order, which would split it."], "caution": "Some of these results are doubtful; see the notes after them.", "structure": {"cell": {"a": 3.22, "c": 10.209}, "sites": [["Sc", "1a", 0, 0, 0], ["Mg", "2g", 0, 0, 0.3357], ["Zn", "1d", 0.5, 0.5, 0.5], ["Zn", "2h", 0.5, 0.5, 0.1731]], "relaxed_in": "r²SCAN", "starting_structure": "a calculated one from the Alexandria database"}, "values": {"sites": {"Sc": {"Vzz_1e21_V_per_m2": 0.49, "asymmetry": 0.0, "Vzz_axis": "along c", "isotope": "45Sc", "quadrupole_coupling_size_MHz": 2.61, "highest_NQR_line_MHz": 0.559}, "Mg": {"Vzz_1e21_V_per_m2": -0.11, "asymmetry": 0.0, "isotope": "25Mg", "quadrupole_coupling_size_MHz": 0.553, "highest_NQR_line_MHz": 0.166}, "Zn1": {"Vzz_1e21_V_per_m2": -1.33, "asymmetry": 0.0, "isotope": "67Zn", "quadrupole_coupling_size_MHz": 3.91, "highest_NQR_line_MHz": 1.17}, "Zn2": {"Vzz_1e21_V_per_m2": 0.72, "asymmetry": 0.0, "isotope": "67Zn", "quadrupole_coupling_size_MHz": 2.13, "highest_NQR_line_MHz": 0.64}}}, "ground_state": {"method": "r²SCAN", "program": "dft", "energy_above_hull_meV_per_atom": 64, "magnetic_order": "ferromagnetic", "kind_of_order_is_decided_in_this_method": false}, "notes_on_the_results": {"notes": ["At Sc, a coarser mesh of k-points changes the gradient by 5%.", "At Mg, Zn1 and Zn2, a coarser mesh of k-points may change the gradient by up to a quarter, or by 0.04 × 10²¹ V/m² where it is small.", "The remaining notes are on the crystal's structure and ground state.", "The magnetic order is undecided, since the lowest states are too close to rank with confidence. DFT often gives a metal weak moments that the real one lacks, so this one's may not be real."]}, "run_times": {"this_property": ["r²SCAN single point with electric field gradients, 2 runs (6 atoms, spin-polarised): 33 s (1,800 k-points) and 54 s (3,888 k-points) on 16 vCPUs (Intel Xeon)."]}}